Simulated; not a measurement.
{"formula": "Mn3Ni", "space_group": "Pmmn", "property": "plasma frequency and Fermi velocity", "method": {"name": "r²SCAN", "program": "The DFT code and BoltzTraP2 26.3.1", "known_error": "In our tests on 28 metals, its plasma frequencies missed the measured ones by 13% in the median and were mostly too high, most of all in the magnets Fe and FeSn, at 1.7 and 2.6 times the measured."}, "notes": ["BoltzTraP2 interpolated the bands from 430 irreducible k-points. The sums over the Fermi surface are at 300 K, without spin–orbit coupling. The plasma frequency is Drude's, unscreened. All electrons are taken to have one mean free path λ, which isn't calculated. Correlations that make electrons heavier are left out.", "These are the figures of the magnetic order that is given, and can change much with that order.", "The remaining notes are on the crystal's structure and ground state.", "r²SCAN can give a metal moments that are too large, or that the real one lacks, and can choose the wrong order.", "r²SCAN's large moments on Mn made several metals' volumes over 5% too large in our tests."], "caution": "The crystal's structure or ground state is in some doubt; see the notes after the results.", "structure": {"origin_choice": 2, "cell": {"a": 3.551, "b": 7.387, "c": 3.987}, "sites": [["Mn", "2a", 0.25, 0.25, 0.2248], ["Mn", "4e", 0.25, 0.4956, 0.7369], ["Ni", "2b", 0.25, 0.75, 0.2614]], "relaxed_in": "r²SCAN", "starting_structure": "a calculated one from the Alexandria database"}, "values": {"plasma_frequency_eV": 2.84, "rms_fermi_velocity_1e5_m_per_s": 3.79, "resistivity_times_mean_free_path_1e-16_ohm_m2": 23.9, "lowest_plasma_frequency_eV": 1.45, "highest_plasma_frequency_eV": 4.36, "resistivity_times_mean_free_path_along_best_axis_1e-16_ohm_m2": 10.1, "resistivity_times_mean_free_path_along_worst_axis_1e-16_ohm_m2": 101}, "ground_state": {"method": "r²SCAN", "program": "dft", "energy_above_hull_meV_per_atom": 1, "magnetic_order": "antiferromagnetic"}, "notes_on_the_results": {"notes": ["The plasma frequency is 4.36 eV along a, 1.75 along b and 1.45 along c, with a root mean square of 2.84. On their own k-mesh, these sums have 0.28 states per eV and atom at the Fermi level.", "The resistivity times λ is 10.1 × 10⁻¹⁶ Ω m² along a, 59.2 along b and 101 along c, with a harmonic mean of 23.9.", "The remaining notes are on the crystal's structure and ground state.", "The crystal's relaxation moved far from the starting structure."]}, "run_times": {"this_property": ["r²SCAN single point with band energies, 6 runs (16 atoms, 384 k-points, spin-polarised): from 27 s (bands at 75 k-points) to 82 s (bands at 320 k-points) on 16 vCPUs (AMD EPYC), summing to 4.8 min.", "BoltzTraP2, band interpolation and Boltzmann transport, 3 runs (16 atoms, 16 bands): from 5 s (75 irreducible k-points) to 8 s (430 irreducible k-points) on 4 vCPUs (AMD EPYC), summing to 18 s.", "Together these used 77 vCPU-minutes."]}}